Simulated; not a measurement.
{"formula": "C11H11FN2OS", "space_group": "P-1", "property": "relaxed structure and formation energy", "method": {"name": "r²SCAN+rVV10", "program": "dft", "known_error": "On molecular and organic crystals with hydrogen in our tests, none with a Hubbard U, it put 14 formation energies 0.1 eV per atom below their measured enthalpies, and made volumes 5% too small, on average. Its competing phases and elements may have used any of our builds. Put on one zero, their energies agreed within 0.13 meV per atom in nine of ten, but about one magnetic run in fifty ended in another state."}, "notes": ["The hull is built from a list of measured and predicted phases of these elements, in the same method. Most of those were relaxed by a learned potential and then loosely by DFT, which in a few left the potential's cell as it was.", "The formation energy leaves out zero-point energy, which matters with so much hydrogen, and in our tests those of compounds rich in N–H bonds lay 0.06 to 0.19 eV per atom below their measured enthalpies.", "The cohesive energy is relative to free atoms, and not to free molecules.", "An organic compound can lie far above the hull and still keep, since its bonds change only over high barriers.", "The groups are judged by their atoms' distances, and leave out bonds to metals.", "A label such as C1 counts that element's sites, in the structure's order.", "The formation energy is relative to graphite, H₂ molecules, O₂ molecules, N₂ molecules, orthorhombic S₈ and F₂ molecules.", "Our list of phases has no other structure of this formula, so none was compared.", "In a crystal of molecules, the gap in r²SCAN+rVV10 was typically 35 to 45% narrower than by G₀W₀ in our tests."], "values": {"formation_energy_eV_per_atom": -0.205, "energy_above_hull_meV_per_atom": 218, "cohesive_energy_eV_per_atom": 4.9, "band_gap_eV": 3.23, "gap_is_direct": false, "least_direct_gap_eV": 3.27, "density_g_per_cm3": 1.5, "volume_Å3_per_atom": 9.77, "magnetic_order": "none", "covalent_groups_of_non_metals_per_formula_unit": {"C11H11FN2OS": 1}, "dimensions_of_bonding": 0, "is_polar": false, "nearest_neighbours_Å": {"H–N": 1.02, "C–H": 1.08, "C–O": 1.22, "C–N": 1.33, "C–F": 1.36, "C–C": 1.38, "C–S": 1.69}, "neighbours": {"C1 and C11": "2 H at 1.09 Å (108 to 109° apart), 1 N at 1.45 to 1.46 Å and 1 C at 1.50 to 1.51 Å (N–C–C 109 to 113°)", "C2": "1 O at 1.22 Å, 1 N at 1.40 Å and 1 C at 1.49 Å", "C3": "3 C (2 at 1.39 and 1 at 1.50 Å)", "C4": "2 H at 1.09 and 1.10 Å (109° apart) and 2 C at 1.49 and 1.51 Å (C–C–C 112°)", "C5, C6, C8 and C10": "1 H at 1.08 to 1.09 Å and 2 C at 1.38 to 1.39 Å (C–C–C 118 to 121°)", "C7": "1 F at 1.36 Å and 2 C at 1.38 Å", "C9": "2 N at 1.33 and 1.39 Å (117° apart) and 1 S at 1.69 Å", "H1, H2, H3, H4, H5, H6, H7, H8, H9 and H10": "1 C at 1.08 to 1.10 Å", "H11": "1 N at 1.02 Å, facing 1 S at 2.47 Å (N–H···S 150°)", "O": "1 C at 1.22 Å", "N1": "3 C (1 at 1.39, 1 at 1.40 and 1 at 1.46 Å)", "N2": "1 H at 1.02 Å and 2 C at 1.33 and 1.45 Å (C–N–C 124°)", "S": "1 C at 1.69 Å", "F": "1 C at 1.36 Å"}, "lowest_mixture_of_other_formulas": [{"formula": "C", "share_of_atoms": 0.398}, {"formula": "NH4F", "space_group": "P-43m", "share_of_atoms": 0.222, "formation_energy_eV_per_atom": -0.962, "structure_is_from": "our own calculations"}, {"formula": "(NH4)2S", "space_group": "Fm-3m", "share_of_atoms": 0.153, "formation_energy_eV_per_atom": -0.377, "structure_is_from": "OQMD"}, {"formula": "H2O", "space_group": "R-3", "share_of_atoms": 0.111, "formation_energy_eV_per_atom": -1.067, "structure_is_from": "the Materials Project"}, {"formula": "(NH4)2S5", "space_group": "P2_1/c", "share_of_atoms": 0.069, "formation_energy_eV_per_atom": -0.3, "structure_is_from": "the Materials Project"}, {"formula": "CH4", "space_group": "I-43m", "share_of_atoms": 0.046, "formation_energy_eV_per_atom": -0.258, "structure_is_from": "the Materials Project"}], "energy_above_that_mixture_meV_per_atom": 218}, "structure": {"cell": {"a": 6.263, "b": 8.791, "c": 10.723, "alpha": 112.39, "beta": 93.57, "gamma": 101.83}, "sites": [["C", "2i", 0.0335, 0.2167, 0.2963], ["C", "2i", 0.025, 0.207, 0.5194], ["C", "2i", 0.024, 0.9662, 0.8029], ["C", "2i", 0.0699, 0.7502, 0.3506], ["C", "2i", 0.0888, 0.7988, 0.032], ["C", "2i", 0.1374, 0.9665, 0.1264], ["C", "2i", 0.1241, 0.2993, 0.9901], ["C", "2i", 0.2371, 0.0692, 0.8286], ["C", "2i", 0.2544, 0.683, 0.5674], ["C", "2i", 0.2892, 0.2373, 0.9227], ["C", "2i", 0.3135, 0.7614, 0.3738], ["H", "2i", 0.0212, 0.3795, 0.7166], ["H", "2i", 0.0189, 0.7043, 0.7512], ["H", "2i", 0.0361, 0.8356, 0.3051], ["H", "2i", 0.2114, 0.7451, 0.9747], ["H", "2i", 0.2114, 0.2621, 0.3297], ["H", "2i", 0.3028, 0.047, 0.1454], ["H", "2i", 0.3638, 0.0187, 0.7736], ["H", "2i", 0.3741, 0.7026, 0.2784], ["H", "2i", 0.408, 0.8941, 0.4235], ["H", "2i", 0.4533, 0.3197, 0.9432], ["H", "2i", 0.4814, 0.6174, 0.4478], ["O", "2i", 0.1861, 0.1486, 0.5009], ["N", "2i", 0.0749, 0.7557, 0.5826], ["N", "2i", 0.352, 0.6725, 0.4593], ["S", "2i", 0.3491, 0.6135, 0.6818], ["F", "2i", 0.1736, 0.4631, 0.0816]], "relaxed_in": "r²SCAN+rVV10", "before_relaxation": {"source": "a measured one from the Crystallography Open Database", "space_group": "P-1", "cell": {"a": 6.392, "b": 9.081, "c": 11.099, "alpha": 113.79, "beta": 95.33, "gamma": 99.93}, "sites": [["C", "2i", 0.0223, 0.2093, 0.2963], ["C", "2i", 0.0255, 0.2107, 0.517], ["C", "2i", 0.0371, 0.9712, 0.802], ["C", "2i", 0.0646, 0.7419, 0.3561], ["C", "2i", 0.0646, 0.7944, 0.0351], ["C", "2i", 0.1168, 0.9577, 0.1291], ["C", "2i", 0.1397, 0.295, 0.9885], ["C", "2i", 0.2438, 0.0669, 0.8292], ["C", "2i", 0.257, 0.6856, 0.5704], ["C", "2i", 0.297, 0.2313, 0.9237], ["C", "2i", 0.3021, 0.7581, 0.3818], ["H", "2i", 0.0055, 0.3716, 0.7046], ["H", "2i", 0.022, 0.7255, 0.7481], ["H", "2i", 0.0336, 0.8121, 0.3134], ["H", "2i", 0.1678, 0.747, 0.9891], ["H", "2i", 0.1779, 0.2444, 0.324], ["H", "2i", 0.2566, 0.0206, 0.1464], ["H", "2i", 0.3486, 0.021, 0.784], ["H", "2i", 0.3519, 0.7079, 0.2978], ["H", "2i", 0.3761, 0.874, 0.4261], ["H", "2i", 0.4359, 0.2959, 0.9421], ["H", "2i", 0.4657, 0.6308, 0.4631], ["O", "2i", 0.1835, 0.1526, 0.5003], ["N", "2i", 0.0787, 0.7579, 0.5842], ["N", "2i", 0.3494, 0.6753, 0.4664], ["S", "2i", 0.353, 0.618, 0.6803], ["F", "2i", 0.1921, 0.4569, 0.0807]]}}, "measured": ["Measured at an unlisted temperature: a = 6.392 Å, b = 9.081 Å, c = 11.099 Å, α = 113.79°, β = 95.33° and γ = 99.93° (Acta Crystallographica E, 2004; COD 2204388). The relaxed volume is 7.6% smaller. In the measured cell, the relaxed fractional coordinates put every atom but H within 0.17 Å of its measured place, and every H within 0.36 Å. A measured place of H is often rough, above all where it was found with X-rays, which hardly see H and put it too near the atom that it is bonded to."], "notes_on_the_results": {"notes": ["DFT reaches this structure both by itself and after a learned potential has taken the relaxation's first steps. No distortion of lower symmetry was looked for, except any that an order of spins or orbitals brings, so the crystal may be unstable against one.", "Its volume ends 8% smaller than in the measured structure from which it began. The calculation leaves out thermal and zero-point expansion.", "The strongest bonds, judged by their lengths, form separate C₁₁H₁₁ON₂SF groups, and the shortest contact between those is H–H at 2.01 Å. Between atoms other than H it is O–N at 2.91 Å.", "The NH₄F in the mixture lies 11 meV per atom below a measured form, which is in space group P6_3mc (COD 2107259).", "No moments survive from a start with parallel spins.", "The band gap is indirect, from Γ to the zone-boundary point k = (0, 0.5, −0.5). The least direct gap lies at the zone-boundary point k = (0, 0.5, −0.5). Here k is in the reciprocal axes of the conventional cell."]}, "run_times": {"relaxation_and_ground_state": ["The learned potential PET-MAD, first guess at the structure, which DFT may not use (54 atoms): 44 s on 4 vCPUs (AMD EPYC).", "r²SCAN+rVV10 single point, 2 runs (54 atoms, 24 k-points, spin-polarised): 14 to 15 s each on 16 vCPUs (AMD EPYC).", "r²SCAN+rVV10 relaxation, 5 runs (54 atoms): from 11 s (24 k-points, 2 steps) to 40 s (24 k-points, 16 steps) on 16 vCPUs (AMD EPYC), summing to 2.0 min.", "r²SCAN+rVV10 single point with band energies, 2 runs (54 atoms, 24 k-points): 13 s (bands at 30 k-points) and 23 s (bands at 91 k-points) on 16 vCPUs.", "Together these used 53 vCPU-minutes."]}}